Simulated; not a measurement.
{"formula": "CuAl2", "space_group": "I4/mcm", "property": "the thermal expansion, the Grüneisen parameter, and the volume and bulk modulus when warm", "method": {"name": "quasi-harmonic phonons, starting from the crystal as relaxed in r²SCAN", "program": "The DFT code; the learned potential PET-OMAD; the learned potential PET-MAD; the learned potential PET-OMat", "settings": {"functional": "PBEsol", "axes": false}, "run_in": "PBEsol", "by_quantity": ["bulk modulus: PBEsol, Reuss's bound at 300 K, on the crystal relaxed again in that", "Grüneisen parameter: PBEsol, quasi-harmonic to first order, at 300 K, on the crystal relaxed again in that", "heat capacity: PBEsol, quasi-harmonic to first order, at constant pressure, with the electrons' part, if any, at 300 K, on the crystal relaxed again in that", "linear thermal expansion: PBEsol, quasi-harmonic to first order, at 300 K, on the crystal relaxed again in that; a mean over directions", "mean linear thermal expansion: PBEsol, quasi-harmonic to first order, on the crystal relaxed again in that; a mean over directions"], "in_general": "Phonons at a few wavevectors are calculated with the crystal pulled and pushed, after relaxing it in the chosen functional. Grüneisen's relation gives the expansion, at the volume of 0 K. Further anharmonicity and magnetic disorder are left out. For 50 simple crystals at 300 K, PBEsol and r²SCAN were typically 5–10% off measurement, and one time in ten a quarter off (Adachi, 2009; Corruccini and Gniewek, 1961; others). The DFT code gives the forces and stresses. Our own scripts take the compliance and the phonons by finite differences, and sum over the modes. Learned potentials, on structures that they relaxed, usually guide the choice of wavevectors and swelling.", "caveats": ["Learned potentials only chose its wavevectors and screened its stability.", "Here the full approximation takes each frequency as a straight line in the strain. In our test on seven cubic crystals, a fifth to a third of its rise over the first-order value came from that simplification.", "This first-order formula was chosen here over the full quasi-harmonic one because it matched measured expansions better, and this crystal may have been among those compared."]}, "structure": {"cell": {"a": 5.997, "c": 4.805}, "sites": [["Cu", "4a", 0, 0, 0.25], ["Al", "8h", 0.1594, 0.6594, 0]], "relaxed_in": "r²SCAN", "starting_structure": "a measured one from the Crystallography Open Database"}, "values": {"mean_linear_thermal_expansion_at_300_K_by_PBEsol_in_10⁻⁶/K": 15.0, "mean_linear_thermal_expansion_from_300_to_1000_K_by_PBEsol_in_10⁻⁶/K": 16.0, "mean_Grüneisen_parameter_at_300_K_by_PBEsol": 1.81, "thermal_pressure_coefficient_at_300_K_by_PBEsol_in_MPa/K": 4.77, "Reuss_bulk_modulus_at_300_K_by_PBEsol_in_GPa": "102.5 (and 109.0 at 0 K without vibrations)", "heat_capacity_at_constant_pressure_at_300_K_by_PBEsol_in_J/(K·mol_of_atoms)": 23.7, "volume_at_300_K_with_vibrations_by_PBEsol_in_Å³_per_atom": "14.69 (and 14.45 without them)", "mean_linear_thermal_expansion_at_300_K_in_the_full_quasi-harmonic_approximation_by_PBEsol_in_10⁻⁶/K": 16.2, "share_of_the_positive_part_of_the_expansion_at_300_K_that_modes_with_a_negative_Grüneisen_parameter_cancel_by_PBEsol_in_%": 0}, "notes_on_the_results": {"notes": ["Thermal expansion, quasi-harmonic to first order, in the DFT code with PBEsol, after relaxing the crystal again in that method, to 14.45 Å³ per atom. The phonons are frozen waves at 2 special wavevectors, in supercells of up to 12 atoms, with the crystal pulled and pushed by up to 0.8%. The wavevectors were chosen by the learned potentials PET-OMAD and PET-MAD, which give 18.2 and 13.9 × 10⁻⁶/K for the mean coefficient, on structures that the potentials relaxed and DFT didn't. In our tests such a set typically missed a denser one's mean coefficient by 1%, and one time in ten by 4%.", "At 300 K the mean linear coefficient is 15.0 × 10⁻⁶/K. The mean coefficient is 8.2 at 100 K, 13.4 at 200 K, 15.6 at 400 K, 15.9 at 500 K, 16.2 at 700 K and 16.4 at 1000 K, and averages 16.0 from 300 to 1000 K. By 1300 K its mean length has changed by over 1.7%, beyond which this first-order theory isn't trusted. At face value, and if the crystal stays solid, it gives 16.5 at 1300 K. The modes and the stiffness are kept as at 0 K, so a real crystal's coefficient usually rises further when hot.", "At 300 K the coefficient is the mean Grüneisen parameter, 1.81, times the heat capacity, 2.64 J/(K cm³), over three times the bulk modulus, 106.0 GPa by Reuss's bound, all at the volume that zero-point motion gives at 0 K. The first two multiply to the thermal pressure coefficient, by which the pressure rises at fixed volume: 4.77 MPa/K. The full quasi-harmonic approximation, which lets the crystal soften as it swells, gives 16.2 × 10⁻⁶/K, which is no surer. Here the full approximation takes each frequency as a straight line in the strain. In our test on seven cubic crystals, a fifth to a third of its rise over the first-order value came from that simplification.", "The lowest third of the modes, at 127 cm⁻¹ on average and with 54% of their kinetic energy on Cu, have a Grüneisen parameter of 1.54, and add 4.4 × 10⁻⁶/K to the mean coefficient. For the middle third (207 cm⁻¹, 69% on Al) those are 1.94 and 5.3, and for the highest (277 cm⁻¹, 84% on Al) 2.00 and 5.2. In our test, a finer set of wavevectors typically moved such a parameter by under 0.1, but by up to 0.4, and a frequency by up to 6%. The electrons add 0.1 × 10⁻⁶/K to the mean coefficient. No mode at these wavevectors has a negative Grüneisen parameter.", "Zero-point motion changes the static crystal's volume by +0.74%, and warming to 300 K by a further +0.87%, which makes 14.69 Å³ per atom. That takes the bulk modulus from the static crystal's 109.0 GPa to 102.5. The heat capacity at 300 K is 23.1 J/(K·mol of atoms) at constant volume, and 23.7 at constant pressure. Of each, 0.2 is the electrons'.", "The calculated modes' frequencies follow, in cm⁻¹ at the volume of 0 K, with each one's Grüneisen parameter under an even pressure in brackets. At q = (1/2, 1/2, 0), which stands for 50.0% of the zone: 85 (1.71), 86 (0.68), 129 (1.44), 137 (2.04), 142 (1.42), 167 (1.89), 167 (1.83), 167 (1.77), 188 (1.75), 229 (1.87), 241 (2.20), 247 (1.83), 253 (1.70), 261 (2.14), 277 (1.85), 279 (2.11), 292 (2.00), 312 (2.00). At q = (1/2, 0, 1/2), which stands for 50.0% of the zone: 2 × 109 (1.52), 2 × 129 (1.53), 2 × 150 (1.60), 2 × 184 (2.00), 2 × 208 (2.07), 2 × 232 (1.97), 2 × 255 (2.09), 2 × 275 (2.02), 2 × 295 (1.99). Here q is in the reciprocal axes of the conventional cell.", "In DFT the crystal is stable at the wavevectors that were calculated, near the volume that zero-point motion gives it, and hasn't been tested elsewhere. The electrons are smeared by 0.25 eV, which can hide an instability that comes from states near the Fermi level. The crystal is stable throughout the zone in the learned potentials PET-OMAD, PET-MAD and PET-OMat, on structures that the potentials relaxed and DFT didn't. Left out are defects, melting and other changes of phase, and any anharmonicity beyond the modes' shift with strain."], "on_the_method": {"caveats": ["The wavevectors were chosen by the learned potentials PET-OMAD and PET-MAD, which give 18.2 and 13.9 × 10⁻⁶/K for the mean coefficient, on structures that the potentials relaxed and DFT didn't. In our tests such a set typically missed a denser one's mean coefficient by 1%, and one time in ten by 4%.", "For the middle third (207 cm⁻¹, 69% on Al) those are 1.94 and 5.3, and for the highest (277 cm⁻¹, 84% on Al) 2.00 and 5.2. In our test, a finer set of wavevectors typically moved such a parameter by under 0.1, but by up to 0.4, and a frequency by up to 6%."]}}, "run_times": {"this_calculation": ["PBEsol single point, 28 runs: from 3 s (6 atoms, 96 k-points) to 15 s (12 atoms, 168 k-points) on 4 vCPUs, summing to 4.5 min.", "PBEsol relaxation, 2 runs (6 atoms, 6 steps): 5 s (8×8×8 k-mesh) and 7 s (11×11×11 k-mesh) on 4 vCPUs (AMD EPYC).", "The learned potential PET-OMAD, relaxation, and quasi-harmonic phonons in supercells (6-atom unit cell): 21 s on 4 vCPUs (AMD EPYC).", "The learned potential PET-MAD, relaxation, and quasi-harmonic phonons in supercells (6-atom unit cell): 36 s on 4 vCPUs (AMD EPYC).", "The learned potential PET-OMat, relaxation, and quasi-harmonic phonons in supercells (6-atom unit cell): 21 s on 4 vCPUs (AMD EPYC).", "Together these used 24 vCPU-minutes."]}}